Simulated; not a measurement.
{"formula": "ScFe4Si2", "space_group": "Pnnm", "property": "surface energy and work function", "of": {"face": "(1 0 0)", "termination": "half a plane of Sc, with Fe at 0.50 Å beneath it as cut"}, "method": {"name": "r²SCAN on a slab", "program": "dft", "known_error": "In our r²SCAN tests on four faces of Fe and Ni, work functions were 0.25 to 1.0 eV too low, and Fe's mean surface energy matched measurement; other magnets' are untested."}, "notes": ["The slab was started in the crystal's magnetic order, and no other was tried at the face.", "The surface stress is rough: in our test on one face of a metal, it went from 0.8 to 1.9 N/m with the mesh and the thickness.", "The moments are sizes, for each element's outermost atoms, however deep those lie. Each is within a sphere whose radius is about 0.4 of its atom's shortest bond, so a change in that bond at the face changes the value by that alone.", "The cut leaves half of one plane on each side, and a face that ends in a whole plane can have very different values.", "The cut breaks 21.0 Fe–Fe (2.43 to 2.54 Å), 21.0 Sc–Fe (2.95 to 3.26 Å), 14.0 Fe–Si (2.31 to 2.75 Å) and 10.5 Sc–Si (2.80 to 2.86 Å) bonds per nm², for the two new faces together.", "The slab is bare and stoichiometric. A learned potential (PET-OMat) chose its cut and starting positions, from which r²SCAN relaxed it. A reconstruction may have been missed, and no other thickness was tried.", "The remaining notes are on the crystal's structure and ground state.", "r²SCAN puts the magnetic metals Cr, Fe and Co too low in energy beside many of their compounds, so one that has been made can seem unstable, most of all where that element is among its competing phases.", "r²SCAN can give a metal moments that are too large, or that the real one lacks, and can choose the wrong order."], "structure": {"cell": {"a": 6.451, "b": 7.336, "c": 3.899}, "sites": [["Sc", "2a", 0, 0, 0], ["Fe", "4g", 0.1512, 0.3887, 0], ["Fe", "4g", 0.423, 0.151, 0], ["Si", "4g", 0.2641, 0.697, 0]], "relaxed_in": "r²SCAN", "starting_structure": "a calculated one from the Materials Project", "slab": {"atoms": 56, "thickness_A": 12.9, "surface_cell": {"a": 3.9, "b": 14.67, "gamma": 90.0}}}, "values": {"surface_energy_J_per_m2": 2.27, "work_function_eV": 3.74, "tensile_surface_stress_averaged_over_directions_N_per_m": 1.0, "outer_atoms_move_out_from_slab_middle_A": {"Sc": -0.28}, "moment_within_spheres_of_topmost_atoms_μB": {"Fe": 2.74}, "their_moment_within_spheres_in_the_crystal_μB": {"Fe": 2.11}}, "ground_state": {"method": "r²SCAN", "program": "dft", "energy_above_hull_meV_per_atom": 21, "magnetic_order": "antiferromagnetic"}, "notes_on_the_results": {"notes": ["Another cut of this face gives 2.3 J/m², as the mean of its two sides.", "The remaining notes are on the crystal's structure and ground state.", "The crystal's relaxation began in space group P4_2/mnm with 14 atoms in the primitive cell, and didn't keep that symmetry."]}, "run_times": {"this_property": ["The learned potential PET-OMat, first guess at the structure, which DFT may not use (14 atoms): 11 s on 4 vCPUs (AMD EPYC).", "The learned potential PET-OMat, screening and relaxations of candidate slabs, 3 runs (at most 96 atoms): from 58 s (1 face) to 3.3 min (14 faces) on 16 vCPUs, summing to 5.3 min.", "r²SCAN relaxation in a fixed cell, 5 runs (spin-polarised, cell with vacuum): from 2.0 min (28 atoms, 50 k-points, 6 steps) to 5.7 min (56 atoms, 30 k-points, 8 steps) on 16 vCPUs (AMD EPYC), summing to 18 min.", "r²SCAN single point, 10 runs (spin-polarised): from 48 s (14 atoms, 1,134 k-points) to 4.5 min (56 atoms, 70 k-points, cell with vacuum) on 16 vCPUs (AMD EPYC), summing to 23 min.", "Together these used 12 vCPU-hours.", "These runs were for 5 cuts of its faces together."]}}